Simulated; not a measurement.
{"formula": "Ba4AuI2Cl", "space_group": "P2/m", "property": "orbital make-up of the electronic states", "method": {"name": "r²SCAN+rVV10, with Löwdin's projections of the states", "program": "our DFT code", "known_error": "In our tests on 61 crystals, our DFT code and VASP agreed within 0.05 eV on a centre and 1 point on a share nine times in ten, but another choice of orbitals often changes a share by 10 to 60% of itself, and typically moves a centre by 0.1 eV, or by 0.3 for an early metal's d and 0.7 for a metal's p."}, "notes": ["Our DFT code projects the states on free atoms' orbitals, made orthogonal by Löwdin's method, and our own script averages over energy, so counts and shares are approximate.", "A shell's centre is the mean energy of the middle 80% of its filled states, over all its element's atoms, and its marks are the means around their 10% and 90% points. Its count includes its share of the bonds, so a formally empty shell has one too.", "Energies are from the Fermi level, and states are counted down to −12 eV, or −17 for Ba 5p, I 5p and Cl 3p. A shell may have gaps between its marks, so its centre is a mean and needn't be a level. Weight in a distant band can pull a mark far out, and the centre too.", "Densities of states are of both spins, and are converged to about 5%, except beside narrow peaks and in dips. Those at the Fermi level are averaged over about 0.1 eV, so beside a steep edge they take in its tail.", "The rest of the states lies in shells that aren't named, such as most elements' outer s, or in no orbital, as between the atoms. Most metals' empty p shells aren't projected on, so their neighbours' counts and shares take in part of that weight.", "The empty d shell of Ba is projected on for the shares, and not for the counts.", "The d shell of Ba is wide enough to take in part of the neighbours' states, so its weight at the Fermi level can be too high.", "These states are calculated without spin–orbit coupling, which would split Au 5d, Ba 5p and I 5p."], "values": {"filled_shells": {"Ba 5p": {"electrons_per_atom": 6.0, "centre_eV": -14.76, "lower_mark_eV": -15.3, "upper_mark_eV": -14.3}, "Au 5d": {"electrons_per_atom": 9.8, "centre_eV": -4.71, "lower_mark_eV": -4.9, "upper_mark_eV": -4.6}, "I 5p": {"electrons_per_atom": 5.7, "centre_eV": -5.3, "lower_mark_eV": -5.8, "upper_mark_eV": -4.8}, "Cl 3p": {"electrons_per_atom": 5.8, "centre_eV": -6.54, "lower_mark_eV": -6.7, "upper_mark_eV": -6.3}}, "states_at_the_fermi_level_per_eV_per_atom": 0.73, "mean_states_per_eV_per_atom_in_ranges_from_the_fermi_level": {"−1.5 to 0 eV": 0.33, "−0.3 to 0 eV": 0.95, "0 to 0.3 eV": 0.69, "0 to 1.5 eV": 0.75}, "shares_at_the_fermi_level_percent": {"Ba 5d": 75, "I 5p": 3, "Au 5d": 1, "Cl 3p": 1, "the rest": 20}, "states_at_the_fermi_level_per_eV_per_atom_of_its_element": {"Ba 5d": 1.09, "Au 5d": 0.048, "I 5p": 0.088, "Cl 3p": 0.045}}, "structure": {"cell": {"a": 8.163, "b": 4.562, "c": 8.831, "beta": 108.4}, "sites": [["Ba", "2m", 0.2653, 0, 0.7783], ["Ba", "2n", 0.2265, 0.5, 0.2109], ["Au", "1a", 0, 0, 0], ["I", "1f", 0, 0.5, 0.5], ["I", "1g", 0.5, 0, 0.5], ["Cl", "1e", 0.5, 0.5, 0]], "relaxed_in": "r²SCAN+rVV10", "starting_structure": "a calculated one from the Alexandria database"}, "ground_state": {"method": "r²SCAN+rVV10", "program": "our DFT code", "energy_above_hull_meV_per_atom": 50, "magnetic_order": "none"}, "notes_on_the_results": {"notes": ["Within 1.5 eV of the Fermi level the density of states, per eV and atom and averaged over about 0.1 eV, is highest (1.07) at −0.25 eV. It stays above half of that from −0.47 to +0.38 eV. Unaveraged, it is under 0.002, as in a gap or a very light band, from about −3.52 to −0.87 eV."]}, "run_times": {"this_property": ["Our DFT code, r²SCAN+rVV10 single point with density of states, 2 runs (8 atoms, 200 k-points, 1,080-point k-mesh for the density of states): 62 to 78 s each on 16 vCPUs (Intel Xeon).", "Of these, the runs added for the analysis of the shells (methods run: r²SCAN+rVV10) used 21 vCPU-minutes.", "Of these, the runs added for the analysis of the Fermi level (methods run: r²SCAN+rVV10) used 17 vCPU-minutes.", "A calculation may also rest on runs that weren't added for it."]}}